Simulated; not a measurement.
{"formula": "BaPbGeO4", "space_group": "P2_12_12_1", "property": "spin–orbit splittings at the band edges", "method": {"name": "r²SCAN with spin–orbit coupling", "program": "dft", "known_error": "In our tests on 11 semiconductors with no atom heavier than tellurium, r²SCAN's split-off energies were typically 5% under the measured ones (in Carrier and Wei, arXiv:cond-mat/0403409), while its gaps are usually too narrow, and its spin splittings have had only one test against measurement (Sakano et al., arXiv:1205.3005)."}, "notes": ["The bands, and so the gap, were made self-consistent with spin–orbit coupling, with no atom moved.", "Coordinates of k are in the reciprocal axes of the conventional cell.", "The remaining notes are on the crystal's structure and ground state.", "The gap in r²SCAN is typically 20 to 30% too narrow, by our tests.", "With spin–orbit coupling a gap in r²SCAN is usually too narrow, so it needn't be nearer the real one than the gap without."], "values": {"r²SCAN_gap_without_the_coupling_eV": 3.95, "r²SCAN_gap_with_the_coupling_eV": 3.63, "valence_top_at": "near k = (0.29, 0.46, 0)", "conduction_bottom_at": "near k = (0.4, 0.46, 0.02)", "valence_spin_splitting_meV": 3, "conduction_spin_splitting_meV": 15}, "structure": {"cell": {"a": 6.23, "b": 7.69, "c": 10.209}, "sites": [["Ba", "4a", 0.0222, 0.2503, 0.2142], ["Pb", "4a", 0.0688, 0.4508, 0.5909], ["Ge", "4a", 0.0198, 0.958, 0.5902], ["O", "4a", 0.0636, 0.5496, 0.0603], ["O", "4a", 0.0885, 0.7388, 0.5553], ["O", "4a", 0.2, 0.4829, 0.801], ["O", "4a", 0.2434, 0.0482, 0.6662]], "relaxed_in": "r²SCAN", "starting_structure": "a calculated one from the Materials Project"}, "ground_state": {"method": "r²SCAN", "program": "dft", "energy_above_hull_meV_per_atom": 0, "magnetic_order": "none"}, "notes_on_the_results": {"notes": ["Without the coupling, neither edge is a threefold level that lies clear of the other bands, so no split-off energy is given.", "Spins at the valence edge: the band's two branches lie 2.8 meV apart. The edge is a valley away from the k-points at which time reversal makes them meet, so it has no linear coefficient. Of such points the band comes nearest to the edge at the zone-boundary point k = (0, 0.5, 0), 41 meV lower, near which its branches part by 2αk, with α of 0.07 eV Å along [0 1 0] and next to nothing across it.", "Spins at the conduction edge: the band's two branches lie 15 meV apart. The edge lies 0.111 Å⁻¹ from the zone-boundary point k = (0.5, 0.5, 0), where time reversal makes them meet, and 46 meV lower than the band there. That is more than the splitting, so the edge has been moved by something else, and no linear coefficient describes it."]}, "run_times": {"this_property": ["r²SCAN+SOC single point with band energies (28 atoms, 24 k-points, with a search for the band edges over many further k-points): 3.2 min on 16 vCPUs (AMD EPYC)."]}}